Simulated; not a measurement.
{"formula": "IrSn4", "space_group": "P3_121", "property": "Mössbauer parameters", "of": {"nucleus": "119Sn"}, "method": {"name": "r²SCAN", "program": "dft", "known_error": "In our tests its isomer shifts missed 27 measured ones by 0.12 mm/s on average, and its splittings were typically a quarter off, and too large for tin(II)."}, "notes": ["The parameters are for atoms at rest. The splitting has the sign of eQVzz, for the excited nucleus's tabulated quadrupole moment Q of −132 mb (Stone, IAEA, INDC(NDS)-0833, 2021). A site's number counts its element's sites in the structure's order.", "The isomer shift is against CaSnO₃ or SnO₂, from the density at the nucleus by a straight line that is fitted to measured shifts. How well it ranks similar crystals hasn't been tested.", "Spin–orbit coupling is left out, which can move the gradients at and beside Ir and Sn. In our tests it moved some heavy elements' by next to nothing, and Bi's in Bi₂Se₃ by over half.", "The remaining notes are on the crystal's structure and ground state.", "r²SCAN puts grey tin, the reference for Sn, about 0.1 eV per atom too far below white tin, the metal (against the real difference in Mehl et al., arXiv:2010.07168). So a metal's formation energy can be about 0.1 eV too high for each Sn atom, as our fit to measured intermetallics also finds, with a wide scatter. That changes its energy above the hull only where elemental Sn is a competing phase."], "structure": {"cell": {"a": 6.848, "c": 8.618}, "sites": [["Ir", "3a", 0.3117, 0, "1/3"], ["Sn", "3b", 0.0842, 0, "5/6"], ["Sn", "3b", 0.629, 0, "5/6"], ["Sn", "6c", 0.234, 0.4951, 0.9345]], "relaxed_in": "r²SCAN", "starting_structure": "a calculated one from the Materials Cloud three-dimensional crystals database, as copied in the data set Massive Atomic Diversity"}, "values": {"sites": {"Sn1": {"isomer_shift_mm_per_s": 2.35, "quadrupole_splitting_mm_per_s": -0.24, "Vzz_1e21_V_per_m2": 2.85, "asymmetry": 0.39, "Vzz_axis": "at 83° to its shortest bond (to Ir)"}, "Sn2": {"isomer_shift_mm_per_s": 2.09, "quadrupole_splitting_mm_per_s": 0.74, "Vzz_1e21_V_per_m2": -8.94, "asymmetry": 0.17, "Vzz_axis": "at 32° to its shortest bond (to Ir)"}, "Sn3": {"isomer_shift_mm_per_s": 2.21, "quadrupole_splitting_mm_per_s": -1.77, "Vzz_1e21_V_per_m2": 20.8, "asymmetry": 0.41, "Vzz_axis": "at 83° to its shortest bond (to Ir)"}}, "mean_isomer_shift_mm_per_s": 2.21}, "ground_state": {"method": "r²SCAN", "program": "dft", "energy_above_hull_meV_per_atom": 13, "magnetic_order": "none"}, "notes_on_the_results": {"notes": ["By Löwdin's projections, Sn1's valence shell holds 1.51 s and 2.47 p electrons, of which the p orbital along the axis of Vzz holds 0.78 electrons, and the two across it 0.84 each on average; Sn2's valence shell holds 1.47 s and 2.56 p electrons, of which the p orbital along the axis of Vzz holds 0.93 electrons, and the two across it 0.81 each on average; Sn3's valence shell holds 1.51 s and 2.47 p electrons, of which the p orbital along the axis of Vzz holds 0.68 electrons, and the two across it 0.89 each on average. These counts move charge from anions to cations, so they compare only between sites with like neighbours, and to about 0.03 electron. They can explain a change of tens of percent in a gradient, but no smaller one. In a few test crystals an s electron was worth about +3.6 mm/s of shift, and a p electron −0.4."]}, "run_times": {"this_property": ["r²SCAN single point with electric field gradients, 2 runs (15 atoms): 13 s (288 k-points) and 36 s (800 k-points) on 16 vCPUs (AMD EPYC).", "r²SCAN single point (15 atoms, 288 k-points): 36 s on 16 vCPUs (Intel Xeon).", "Together these used 23 vCPU-minutes."]}}